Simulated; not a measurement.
{"material": "NiAl(110) on LiYF₄(112) (scheelite structure)", "family": "metal films on oxides and halides", "design": {"metal": "NiAl(110)", "substrate": "LiYF4(112)"}, "interface": "NiAl(110) on LiYF₄(112) (scheelite structure)", "metal_structure": "caesium chloride", "model": "A clean film on a clean face, at 0 K. It is strained to a common cell with at least six of its atoms to a layer, and never to a smaller one or a multiple of that, even where the two lattices match, so it usually meets the face at many different sites. The work of adhesion is the work to part them, or twice the metal's surface energy if that is less. The contact angle follows from it by the Young–Dupré equation.", "method": "r²SCAN+rVV10 with PAW at 450 eV, in the DFT code. The learned potential PET-MAD searched for the face's reconstruction and the film's placing, and DFT relaxed the lowest that it found, with the ceramic's lower half held and the film's outer layers rigid. There is no dipole correction. Each material's crystal and surface energy, and an insulator's band edges, were calculated once beforehand, and aren't among this design's timed runs.", "check_against_measurements": {"summary": "The work of adhesion was compared with published wetting, mostly read at second hand (Harding 1970, Ogino 1973, Li 1992, Gladkikh 2015, and others). Nearly all is of liquid drops, whose works were divided by 0.78, the median ratio of the liquids' measured tensions to the calculated surface energies. On 46 pairs, changes were 0.73 J/m² off, against 0.84 for predicting none, but changes of substrate alone were no better than predicting none, and Fe, Co and Ni on silica came out about 1 J/m² too low. So the least change is supported only for a change of metal. A single contact angle, fitted to all pairs, does better, at 0.60. Pairs that reacted in the laboratory were left out, though some are allowed here, such as Ti on MgO. The angle was not scored, and the height and the barrier are unchecked. Three pairs that were found later, on Y₂O₃ and BaTiO₃, were missed by 0.4 to 0.6 J/m², and leave those figures nearly as they are. Only 16 of the listed crystals were compared, so the rest are unchecked, as are films of Sb, Bi and compounds.", "properties": {"work of adhesion": {"bar": "missed, with an error in a change of 0.73 J/m² where at most 0.45 was allowed, and 73% of signs right where 80% were needed", "least_change_taken_as_resolved": "0.8 J/m²"}}, "failed": {"a work of adhesion's change between two substrates": "an error in a change of 0.68 J/m², against a bar of 0.45 and 0.60 for predicting no change"}}, "warnings": ["The film is perfectly ordered, and none of its elements is let gather at a face. Its contact angle is only formal."], "work_of_adhesion_J_per_m2": 0.48, "work_to_part_J_per_m2": 0.48, "work_to_part_before_sides_relax_J_per_m2": 0.8, "work_to_part_by_PET_MAD_J_per_m2": 0.33, "given_back_as_sides_relax_J_per_m2": {"film": 0.06, "ceramic": 0.26}, "contact_angle_degrees": 140, "metal_surface_energy_J_per_m2": 2.0, "ceramic_surface_energy_mean_of_both_faces_J_per_m2": 0.75, "first_layer_above_highest_ceramic_atom_angstrom": 1.99, "first_layer_to_nearest_ceramic_atom": {"Al–F": {"least_angstrom": 1.91, "mean_angstrom": 2.68, "film_atoms": 8, "film_atoms_near_the_least": 3, "near_means_within_angstrom": 0.35}, "Al–Li": {"least_angstrom": 3.33, "mean_angstrom": 3.8, "film_atoms": 8, "film_atoms_near_the_least": 5, "near_means_within_angstrom": 0.35}, "Al–Y": {"least_angstrom": 3.44, "mean_angstrom": 3.82, "film_atoms": 8, "film_atoms_near_the_least": 5, "near_means_within_angstrom": 0.35}, "Ni–F": {"least_angstrom": 2.58, "mean_angstrom": 3.04, "film_atoms": 8, "film_atoms_near_the_least": 2, "near_means_within_angstrom": 0.35}, "Ni–Li": {"least_angstrom": 3.5, "mean_angstrom": 3.99, "film_atoms": 8, "film_atoms_near_the_least": 5, "near_means_within_angstrom": 0.35}, "Ni–Y": {"least_angstrom": 3.29, "mean_angstrom": 3.96, "film_atoms": 8, "film_atoms_near_the_least": 2, "near_means_within_angstrom": 0.35}}, "in_the_top_angstrom_of_a_cell_of_the_bare_face": "4 F", "area_angstrom2": 93.8, "film_principal_strains": [0.0459, -0.0285], "angle_as_laid_between_film_shortest_in_plane_bond_and_face_shortest_repeat_degrees": 20.5, "k_mesh": [3, 3, 1], "electron_barrier_with_HSE06_edges_eV": 3.87, "ceramic_HSE06_gap_on_its_mesh_eV": 10.41, "barrier_range_over_the_middle_atoms_eV": 0.85, "barrier_definition": "The bulk's HSE06 conduction edge, lined up on the electrostatic potential at the slab's middle atoms, less the slab's r²SCAN+rVV10 Fermi level. The range is the span of those atoms' line-ups. That span is between single sites of a thin, relaxed slab, and isn't the mean's error. In 173 test designs the innermost atoms alone moved the mean by at most about 0.25 eV.", "bulk_HSE06_and_r2SCAN_edges_seconds_on_16_CPUs": 134, "crystals": ["LiYF₄ is indexed in I41/a, with a = 5.135 Å, c = 10.692 Å, as DFT relaxed it. It started from the Crystallography Open Database's entry 2001129, which PET-MAD relaxed first.", "NiAl is indexed in Pm-3m, with a = 2.857 Å, as DFT relaxed it. It started from the Crystallography Open Database's entry 9008802, which PET-MAD relaxed first."], "structure_relaxed_by_PET_MAD": {"cell_angstrom": [[-7.261, 6.462, 0.0], [-7.261, -6.462, 0.0], [0.0, 0.0, 27.518]], "elements": ["F", "F", "F", "F", "F", "F", "F", "F", "Li", "Li", "Li", "Li", "Y", "Y", "Y", "Y", "F", "F", "F", "F", "F", "F", "F", "F", "F", "F", "F", "F", "F", "F", "F", "F", "Li", "Li", "Li", "Li", "Y", "Y", "Y", "Y", "F", "F", "F", "F", "F", "F", "F", "F", "F", "F", "F", "F", "F", "F", "F", "F", "Li", "Li", "Li", "Li", "Y", "Y", "Y", "Y", "F", "F", "F", "F", "F", "F", "F", "F", "Al", "Al", "Al", "Al", "Al", "Al", "Al", "Al", "Ni", "Ni", "Ni", "Ni", "Ni", "Ni", "Ni", "Ni", "Al", "Al", "Al", "Al", "Al", "Al", "Al", "Al", "Ni", "Ni", "Ni", "Ni", "Ni", "Ni", "Ni", "Ni", "Al", "Al", "Al", "Al", "Al", "Al", "Al", "Al", "Ni", "Ni", "Ni", "Ni", "Ni", "Ni", "Ni", "Ni", "Al", "Al", "Al", "Al", "Al", "Al", "Al", "Al", "Ni", "Ni", "Ni", "Ni", "Ni", "Ni", "Ni", "Ni"], "positions_angstrom": [[-1.198, 0.809, 5.5], [-8.459, 0.809, 5.5], [-5.635, 1.029, 5.938], [-12.896, 1.029, 5.938], [-10.982, -1.295, 5.834], [-3.721, -1.295, 5.834], [-7.106, 4.51, 6.214], [-7.106, -1.952, 6.214], [-12.624, -0.77, 6.499], [-5.363, -0.77, 6.499], [-3.734, 2.269, 6.659], [-10.995, 2.269, 6.659], [-9.093, -0.933, 6.69], [-1.832, -0.933, 6.69], [-7.234, -4.217, 6.705], [-7.234, 2.245, 6.705], [-9.295, -3.234, 6.669], [-9.295, 3.228, 6.669], [-5.236, 2.961, 7.533], [-5.236, -3.502, 7.533], [-3.098, 0.779, 7.56], [-10.359, 0.779, 7.56], [-7.612, -6.054, 7.892], [-7.612, 0.409, 7.892], [-12.287, -1.01, 8.483], [-5.026, -1.01, 8.483], [-9.491, -1.293, 8.842], [-2.23, -1.293, 8.842], [-7.491, -3.393, 8.804], [-7.491, 3.07, 8.804], [-3.422, 2.619, 9.544], [-10.683, 2.619, 9.544], [-9.077, -2.888, 9.684], [-9.077, 3.574, 9.684], [-7.261, -6.119, 9.683], [-7.261, 0.343, 9.683], [-5.446, 3.574, 9.684], [-5.446, -2.888, 9.684], [-3.631, 0.343, 9.683], [-10.892, 0.343, 9.683], [-5.658, 1.316, 9.842], [-12.912, 1.293, 9.881], [-1.59, 0.83, 10.572], [-8.886, 0.77, 10.677], [-6.905, 5.17, 10.494], [-6.813, -1.244, 10.564], [-11.392, -1.478, 10.943], [-4.014, -1.547, 10.869], [-8.666, -3.019, 11.486], [-8.723, 3.371, 11.618], [-5.974, 3.151, 11.864], [-5.884, -3.306, 11.856], [-3.868, 0.962, 11.871], [-11.115, 1.059, 11.975], [-7.081, 0.673, 12.747], [-6.995, -5.868, 12.613], [-5.363, 1.617, 12.801], [-12.706, 1.609, 12.736], [-10.872, -1.806, 12.732], [-3.65, -1.651, 12.722], [-9.124, -4.87, 12.666], [-9.136, 1.519, 12.843], [-7.198, -1.648, 12.694], [-7.255, 4.854, 12.617], [-9.283, -0.758, 13.001], [-1.995, -0.698, 12.906], [-12.556, -1.561, 13.775], [-5.248, -1.193, 13.456], [-3.356, 2.976, 13.385], [-10.579, 3.101, 13.739], [-7.736, -3.497, 13.787], [-7.854, 3.224, 13.997], [-8.863, -5.115, 16.043], [-12.457, -1.79, 15.672], [-13.365, 2.14, 15.968], [-9.717, -1.014, 15.902], [-10.695, 2.992, 15.639], [-7.047, -0.181, 15.971], [-15.194, -2.704, 15.849], [-11.549, -5.909, 15.95], [-16.98, -1.035, 16.06], [-13.3, -4.278, 16.095], [-14.338, -0.258, 16.04], [-10.661, -3.455, 16.005], [-11.526, 0.598, 16.034], [-7.906, -2.638, 16.037], [-8.925, 1.34, 16.086], [-5.246, -1.854, 16.036], [-15.651, -0.66, 18.004], [-11.99, -3.867, 17.986], [-12.928, 0.159, 17.96], [-9.299, -3.057, 17.961], [-10.222, 0.954, 18.013], [-6.572, -2.252, 17.98], [-14.737, -4.683, 17.978], [-18.376, -1.459, 17.957], [-10.21, -5.5, 18.046], [-13.817, -2.264, 17.923], [-14.73, 1.797, 18.014], [-11.131, -1.456, 17.947], [-11.99, 2.602, 17.982], [-8.399, -0.645, 18.026], [-16.572, -3.091, 17.916], [-12.924, -6.304, 18.021], [-8.841, -5.089, 19.998], [-12.471, -1.858, 19.998], [-13.379, 2.181, 19.998], [-9.748, -1.05, 19.998], [-10.656, 2.989, 19.998], [-7.025, -0.242, 19.998], [-15.194, -2.666, 19.998], [-11.564, -5.897, 19.998], [-17.01, -1.05, 19.998], [-13.379, -4.281, 19.998], [-14.287, -0.242, 19.998], [-10.656, -3.473, 19.998], [-11.564, 0.566, 19.998], [-7.933, -2.666, 19.998], [-8.841, 1.373, 19.998], [-5.21, -1.858, 19.998], [-15.648, -0.646, 22.018], [-12.018, -3.877, 22.018], [-12.925, 0.162, 22.018], [-9.295, -3.07, 22.018], [-10.202, 0.97, 22.018], [-6.572, -2.262, 22.018], [-14.74, -4.685, 22.018], [-18.371, -1.454, 22.018], [-10.202, -5.493, 22.018], [-13.833, -2.262, 22.018], [-14.74, 1.777, 22.018], [-11.11, -1.454, 22.018], [-12.018, 2.585, 22.018], [-8.387, -0.646, 22.018], [-16.556, -3.069, 22.018], [-12.925, -6.301, 22.018]]}, "structure_relaxed_by_DFT": {"cell_angstrom": [[-7.261, 6.462, 0.0], [-7.261, -6.462, 0.0], [0.0, 0.0, 27.518]], "elements": ["F", "F", "F", "F", "F", "F", "F", "F", "Li", "Li", "Li", "Li", "Y", "Y", "Y", "Y", "F", "F", "F", "F", "F", "F", "F", "F", "F", "F", "F", "F", "F", "F", "F", "F", "Li", "Li", "Li", "Li", "Y", "Y", "Y", "Y", "F", "F", "F", "F", "F", "F", "F", "F", "F", "F", "F", "F", "F", "F", "F", "F", "Li", "Li", "Li", "Li", "Y", "Y", "Y", "Y", "F", "F", "F", "F", "F", "F", "F", "F", "Al", "Al", "Al", "Al", "Al", "Al", "Al", "Al", "Ni", "Ni", "Ni", "Ni", "Ni", "Ni", "Ni", "Ni", "Al", "Al", "Al", "Al", "Al", "Al", "Al", "Al", "Ni", "Ni", "Ni", "Ni", "Ni", "Ni", "Ni", "Ni", "Al", "Al", "Al", "Al", "Al", "Al", "Al", "Al", "Ni", "Ni", "Ni", "Ni", "Ni", "Ni", "Ni", "Ni", "Al", "Al", "Al", "Al", "Al", "Al", "Al", "Al", "Ni", "Ni", "Ni", "Ni", "Ni", "Ni", "Ni", "Ni"], "positions_angstrom": [[-1.198, 0.809, 5.5], [-8.459, 0.809, 5.5], [-5.635, 1.029, 5.938], [-12.896, 1.029, 5.938], [-10.982, -1.295, 5.834], [-3.721, -1.295, 5.834], [-7.106, 4.51, 6.214], [-7.106, -1.952, 6.214], [-12.624, -0.77, 6.499], [-5.363, -0.77, 6.499], [-3.734, 2.269, 6.659], [-10.995, 2.269, 6.659], [-9.093, -0.933, 6.69], [-1.832, -0.933, 6.69], [-7.234, -4.217, 6.705], [-7.234, 2.245, 6.705], [-9.295, -3.234, 6.669], [-9.295, 3.228, 6.669], [-5.236, 2.961, 7.533], [-5.236, -3.502, 7.533], [-3.098, 0.779, 7.56], [-10.359, 0.779, 7.56], [-7.612, -6.054, 7.892], [-7.612, 0.409, 7.892], [-12.287, -1.01, 8.483], [-5.026, -1.01, 8.483], [-9.491, -1.293, 8.842], [-2.23, -1.293, 8.842], [-7.491, -3.393, 8.804], [-7.491, 3.07, 8.804], [-3.422, 2.619, 9.544], [-10.683, 2.619, 9.544], [-9.077, -2.888, 9.684], [-9.077, 3.574, 9.684], [-7.261, -6.119, 9.683], [-7.261, 0.343, 9.683], [-5.446, 3.574, 9.684], [-5.446, -2.888, 9.684], [-3.631, 0.343, 9.683], [-10.892, 0.343, 9.683], [-5.659, 1.319, 9.801], [-12.911, 1.296, 9.829], [-1.587, 0.856, 10.505], [-8.901, 0.794, 10.619], [-6.922, 5.151, 10.451], [-6.805, -1.242, 10.535], [-11.408, -1.47, 10.932], [-3.978, -1.555, 10.826], [-8.605, -3.02, 11.425], [-8.723, 3.362, 11.599], [-5.969, 3.144, 11.832], [-5.825, -3.289, 11.832], [-3.851, 0.98, 11.812], [-11.13, 1.057, 11.945], [-7.12, 0.717, 12.665], [-6.96, -5.888, 12.498], [-5.379, 1.546, 12.75], [-12.714, 1.636, 12.755], [-10.883, -1.781, 12.738], [-3.631, -1.649, 12.703], [-9.092, -4.853, 12.616], [-9.151, 1.523, 12.833], [-7.186, -1.637, 12.682], [-7.25, 4.85, 12.588], [-9.273, -0.747, 12.899], [-1.977, -0.684, 12.796], [-12.578, -1.603, 13.788], [-5.234, -1.002, 13.226], [-3.314, 2.994, 13.266], [-10.609, 3.086, 13.747], [-7.643, -3.544, 13.685], [-7.895, 3.277, 14.0], [-8.88, -5.125, 16.037], [-12.466, -1.795, 15.681], [-13.381, 2.142, 15.978], [-9.722, -1.028, 15.941], [-10.712, 2.99, 15.652], [-7.048, -0.195, 15.977], [-15.208, -2.726, 15.864], [-11.564, -5.917, 15.943], [-16.996, -1.051, 16.099], [-13.304, -4.271, 16.126], [-14.341, -0.263, 16.092], [-10.674, -3.458, 16.056], [-11.539, 0.59, 16.067], [-7.911, -2.65, 16.092], [-8.94, 1.321, 16.108], [-5.261, -1.868, 16.102], [-15.658, -0.667, 18.021], [-12.002, -3.871, 18.007], [-12.934, 0.161, 17.977], [-9.309, -3.063, 17.982], [-10.232, 0.956, 18.026], [-6.585, -2.261, 18.013], [-14.752, -4.679, 17.979], [-18.382, -1.461, 17.98], [-10.222, -5.514, 18.053], [-13.822, -2.263, 17.922], [-14.744, 1.789, 18.018], [-11.143, -1.456, 17.959], [-11.998, 2.597, 17.994], [-8.403, -0.629, 18.048], [-16.592, -3.097, 17.919], [-12.934, -6.306, 18.036], [-8.85, -5.092, 20.004], [-12.481, -1.861, 20.004], [-13.388, 2.178, 20.004], [-9.758, -1.053, 20.004], [-10.665, 2.986, 20.004], [-7.035, -0.245, 20.004], [-15.204, -2.669, 20.004], [-11.573, -5.9, 20.004], [-17.019, -1.053, 20.004], [-13.388, -4.284, 20.004], [-14.296, -0.245, 20.004], [-10.665, -3.477, 20.004], [-11.573, 0.562, 20.004], [-7.942, -2.669, 20.004], [-8.85, 1.37, 20.004], [-5.219, -1.861, 20.004], [-15.658, -0.649, 22.024], [-12.027, -3.88, 22.024], [-12.934, 0.158, 22.024], [-9.304, -3.073, 22.024], [-10.212, 0.966, 22.024], [-6.581, -2.265, 22.024], [-14.75, -4.688, 22.024], [-18.38, -1.457, 22.024], [-10.212, -5.496, 22.024], [-13.842, -2.265, 22.024], [-14.75, 1.774, 22.024], [-11.119, -1.457, 22.024], [-12.027, 2.582, 22.024], [-8.396, -0.649, 22.024], [-16.565, -3.073, 22.024], [-12.934, -6.304, 22.024]]}, "run_times": ["search of a film's placings with PET-MAD (136 atoms): 154 s on 16 vCPUs (AMD EPYC).", "r²SCAN+rVV10 relaxation of a slab, 5 runs (64 to 136 atoms): 48 to 380 s each on 16 vCPUs (AMD EPYC).", "r²SCAN+rVV10 levels of a slab (136 atoms): 85 s on 16 vCPUs (AMD EPYC)."]}